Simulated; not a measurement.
{"layers_of": "acac", "formula": "C5H7O2", "series": "Only the coverage changes.", "abbreviations": {"acac": "acetylacetonate, C5H7O2"}, "face": "Ir(100)", "about": "Part of a network of reactions for the thermal atomic layer deposition of Ir on itself. The slab was cut from the crystal at rev-vdW-DF2's lattice (a = 3.859 Å), and is 7.7 Å thick, with its lowest 60% of atoms held. In rev-vdW-DF2 its surface energy is 22% above that of the lowest face that was tried, (111). In rev-vdW-DF2's tests of this slab with Cl, CO and an adatom, a finer k-mesh than the energies' moved an energy of adsorption by up to 0.009 eV (0.5%), a wider cell (where the site was the same) by 0.02 eV (0.9%), and more held layers by 0.06 eV (3.3%), where the percentages are of those energies' mean size. This face is as it was cut. A real clean Ir(100) takes on a denser, nearly hexagonal top layer, which many adsorbates undo, and which wasn't calculated.", "method": "Plane-wave PAW DFT in our DFT code. rev-vdW-DF2 made the structures and vibrations, from starts that learned potentials proposed, and r²SCAN+rVV10, optB88-vdW and RPBE are single points on those structures. optB88-vdW is close kin to rev-vdW-DF2, so their agreement shows little. RPBE has no dispersion, so it binds large fragments too weakly, to the slab and to each other. A star marks what is adsorbed. Energies are electronic, with no zero-point energy unless they say so. PET-MAD ran with D3 dispersion. The slab is Ir125, with its lowest 75 atoms held, in a cell of 1.86 nm² by 27.5 Å, with a dipole correction. Its k-mesh is 2×2 shifted for structures and 3×3 shifted for energies, which are extrapolated from a Gaussian smearing of 0.2 eV. Each energy had a search for lower electronic states. rev-vdW-DF2's also tested for a magnet, and the other methods have spin only where it found one. Each layer is the lowest that was found with every copy whole and touching the slab, and with no atom of the slab over about 1.8 Å from its site. It has to repeat with the cell, so an order that doesn't fit is missed. Copies may not come within bonding distance, of about 1.25 single bonds, except by metal, Si or B atoms, or as bare P. Nothing here tests a layer against breaking up, or against a compound of the film. The cell holds only a few copies, and some counts can't pack evenly in it. So where the binding jumps, and by how much, depends on the cell as well as on the ligand. ", "known_errors": ["Against 9 binding energies of H, O and small molecules on Ru, Rh and Ir, derived from measurements, the mean absolute error was 0.33 eV (29% of the mean size) in rev-vdW-DF2, 0.49 (43%) in r²SCAN+rVV10, 0.33 (29%) in optB88-vdW and 0.29 (25%) in RPBE. In rev-vdW-DF2, all of them were too strong. RPBE's error is mostly that of NH₃ and two alkanes, which it binds too weakly or not at all. In rev-vdW-DF2, 7 differences between them of over 0.2 eV (0.61 on average) were 25% off, and 100% had the right sign. So rev-vdW-DF2 missed our pass mark (0.2 eV and 25%, with differences under 50% off and 85% right in sign). Trends between faces are barely tested. No measured case had a halogen, a precursor or a large ligand, or was on Mo or a compound.", "Against the 7 densest layers seen in vacuum on Ru and Rh, the mean absolute error was 0.10 of a layer (17% of the mean size) in rev-vdW-DF2, 0.14 (23%) in r²SCAN+rVV10, 0.10 (17%) in optB88-vdW and 0.08 (14%) in RPBE. Ours end where one more molecule binds by under 30 kT, partly at assumed temperatures, and Cl's and Br's were 56% and 31% too dense in rev-vdW-DF2, though slow sticking may limit the measured ones. Against 2 measured falls of binding with coverage on Ru, the mean absolute error was 0.18 eV (41% of the mean size) in rev-vdW-DF2, 0.15 (34%) in r²SCAN+rVV10, 0.18 (40%) in optB88-vdW and 0.07 (16%) in RPBE. So rev-vdW-DF2 met our pass mark (20% in the layers, and 0.2 eV and 50% in the falls). No measured case was of a large ligand, or on Mo or a compound.", "For 42 random fragments and faces, a search twice as long from another seed differed by 0.010 eV a copy on average over 216 counts (4% of their mean change with coverage), and 0.24 at worst, where no atom of the slab had moved by over 0.8 Å. Where one had, it was 0.037 eV a copy on average over 69 counts (11% of their mean change with coverage), and 0.23 at worst.", "In 54 random cases with no spin in the narrower cells, VASP's r²SCAN+rVV10 gave the changes in a copy's mean energy with coverage within 0.011 eV of this program's on average (2.4% of their mean size), and 0.05 eV at worst."], "search": "At each count the learned potential PET-MAD began 48 to 128 relaxations, of ordered and random arrangements and of changes to the lowest. Another learned potential also ranked the lowest, with short anneals. DFT relaxed up to 5 of each count, and a lower one may exist.", "reaction": "5 CH4(g) + 2 H2O(g) → acac* + 8.5 H2(g)", "how_to_read": "A further copy's energy is the mean for those added since the row before. Structures have z from the clean slab's highest atom, and leave out H. Distances between copies leave out H.", "clean_face_in_rev-vdW-DF2": {"sides_Å": [[13.64, 0.0], [0.0, 13.64]], "repeats_of_its_smallest_cell": 25, "work_function_eV": 5.81, "highest_atoms_Å": "Ir 1.36 1.36 -1.82; Ir 1.36 4.09 -1.82; Ir 1.36 6.82 -1.82; Ir 1.36 9.55 -1.82; Ir 1.36 12.28 -1.82; Ir 4.09 1.36 -1.82; Ir 4.09 4.09 -1.82; Ir 4.09 6.82 -1.82; Ir 4.09 9.55 -1.82; Ir 4.09 12.28 -1.82; Ir 6.82 1.36 -1.82; Ir 6.82 4.09 -1.82; Ir 6.82 6.82 -1.82; Ir 6.82 9.55 -1.82; Ir 6.82 12.28 -1.82; Ir 9.55 1.36 -1.82; Ir 9.55 4.09 -1.82; Ir 9.55 6.82 -1.82; Ir 9.55 9.55 -1.82; Ir 9.55 12.28 -1.82; Ir 12.28 1.36 -1.82; Ir 12.28 4.09 -1.82; Ir 12.28 6.82 -1.82; Ir 12.28 9.55 -1.82; Ir 12.28 12.28 -1.82; Ir 0.00 0.00 0.00; Ir 0.00 2.73 0.00; Ir 0.00 5.46 0.00; Ir 0.00 8.19 0.00; Ir 0.00 10.91 0.00; Ir 2.73 0.00 0.00; Ir 2.73 2.73 0.00; Ir 2.73 5.46 0.00; Ir 2.73 8.19 0.00; Ir 2.73 10.91 0.00; Ir 5.46 0.00 0.00; Ir 5.46 2.73 0.00; Ir 5.46 5.46 0.00; Ir 5.46 8.19 0.00; Ir 5.46 10.91 0.00; Ir 8.19 0.00 0.00; Ir 8.19 2.73 0.00; Ir 8.19 5.46 0.00; Ir 8.19 8.19 0.00; Ir 8.19 10.91 0.00; Ir 10.91 0.00 0.00; Ir 10.91 2.73 0.00; Ir 10.91 5.46 0.00; Ir 10.91 8.19 0.00; Ir 10.91 10.91 0.00"}, "layers": [{"copies": 1, "per_nm²": 0.5, "each_further_copy_eV": {"rev-vdW-DF2": 3.56, "r²SCAN+rVV10": 3.87, "optB88-vdW": 3.51, "RPBE": 6.07, "range": "2.56 eV, 60% of their mean size (0.36 eV without RPBE)", "signs": "agree"}, "in_rev-vdW-DF2": {"copies_by_their_bonds": {"C to 1 Ir (×2); C to 2 Ir; O to 1 Ir (×2)": 1}, "bonds_to_the_slab_Å": {"C–Ir": "2.16 to 2.37", "O–Ir": "2.00"}, "mean_bader_charge_e": -0.67, "work_function_eV": 5.33, "largest_move_of_a_slab_atom_Å": 0.1, "structure_Å": "C 0.26 6.40 3.06; C 0.83 5.41 2.07; O 2.18 5.45 1.99; C 0.14 4.09 1.97; C 0.83 2.78 2.07; C 0.26 1.79 3.07; O 2.18 2.73 1.99"}}, {"copies": 2, "per_nm²": 1.1, "each_further_copy_eV": {"rev-vdW-DF2": 3.43, "r²SCAN+rVV10": 3.73, "optB88-vdW": 3.37, "RPBE": 6.05, "range": "2.68 eV, 65% of their mean size (0.36 eV without RPBE)", "signs": "agree"}, "mean_of_all_copies_eV": {"rev-vdW-DF2": 3.5, "r²SCAN+rVV10": 3.8, "optB88-vdW": 3.44, "RPBE": 6.06}, "in_rev-vdW-DF2": {"copies_by_their_bonds": {"C to 1 Ir (×2); C to 2 Ir; O to 1 Ir (×2)": 2}, "bonds_to_the_slab_Å": {"C–Ir": "2.15 to 2.38", "O–Ir": "2.00 to 2.01"}, "to_the_nearest_other_copy_Å": "3.65", "mean_bader_charge_e": -0.7, "work_function_eV": 4.98, "largest_move_of_a_slab_atom_Å": 0.1, "structure_Å": "C 6.39 5.70 3.05; C 5.40 6.28 2.07; O 5.45 7.63 2.00; C 4.09 5.59 1.96; C 2.78 6.28 2.07; C 1.79 5.69 3.05; O 2.73 7.63 2.00; C 1.77 0.28 3.06; C 2.78 0.85 2.08; O 2.74 2.20 1.99; C 4.09 0.17 1.99; C 5.41 0.85 2.08; C 6.41 0.28 3.06; O 5.45 2.20 1.99"}}, {"copies": 3, "per_nm²": 1.6, "each_further_copy_eV": {"rev-vdW-DF2": 3.5, "r²SCAN+rVV10": 3.8, "optB88-vdW": 3.43, "RPBE": 6.12, "range": "2.69 eV, 64% of their mean size (0.37 eV without RPBE)", "signs": "agree"}, "mean_of_all_copies_eV": {"rev-vdW-DF2": 3.5, "r²SCAN+rVV10": 3.8, "optB88-vdW": 3.44, "RPBE": 6.08}, "in_rev-vdW-DF2": {"copies_by_their_bonds": {"C to 1 Ir (×2); C to 2 Ir; O to 1 Ir (×2)": 3}, "bonds_to_the_slab_Å": {"C–Ir": "2.15 to 2.39", "O–Ir": "2.00 to 2.01"}, "to_the_nearest_other_copy_Å": "3.36 to 3.65", "mean_bader_charge_e": -0.73, "work_function_eV": 4.69, "largest_move_of_a_slab_atom_Å": 0.1, "structure_Å": "C 5.73 6.40 3.06; C 6.30 5.40 2.07; O 7.66 5.44 1.99; C 5.62 4.08 1.99; C 6.30 2.77 2.07; C 5.73 1.75 3.04; O 7.66 2.73 1.99; C 3.68 11.18 3.05; C 2.69 11.75 2.07; O 2.73 13.10 1.99; C 1.37 11.06 1.98; C 0.06 11.74 2.07; C -0.94 11.17 3.06; O 0.00 13.09 1.98; C 11.13 6.40 3.05; C 11.73 5.41 2.06; O 13.08 5.47 2.00; C 11.05 4.10 1.95; C 11.75 2.79 2.07; C 11.18 1.80 3.05; O 13.10 2.76 2.00"}}, {"copies": 4, "per_nm²": 2.1, "each_further_copy_eV": {"rev-vdW-DF2": 4.12, "r²SCAN+rVV10": 4.6, "optB88-vdW": 3.89, "RPBE": 6.78, "range": "2.89 eV, 60% of their mean size (0.71 eV without RPBE)", "signs": "agree"}, "mean_of_all_copies_eV": {"rev-vdW-DF2": 3.65, "r²SCAN+rVV10": 4.0, "optB88-vdW": 3.55, "RPBE": 6.25}, "in_rev-vdW-DF2": {"copies_by_their_bonds": {"C to 1 Ir (×2); C to 2 Ir; O to 1 Ir (×2)": 2, "C to 1 Ir (×2); O to 1 Ir (×2)": 2}, "bonds_to_the_slab_Å": {"C–Ir": "2.13 to 2.40", "O–Ir": "2.00 to 2.11"}, "to_the_nearest_other_copy_Å": "2.92 to 3.24", "mean_bader_charge_e": -0.7, "work_function_eV": 4.24, "largest_move_of_a_slab_atom_Å": 0.12, "structure_Å": "C 2.89 11.81 3.03; C 3.52 10.83 2.06; O 4.87 10.89 2.02; C 2.85 9.51 1.97; C 3.54 8.20 2.07; C 2.97 7.20 3.05; O 4.90 8.16 2.00; C 11.21 14.68 3.03; C 11.79 13.68 2.05; O 13.14 13.72 1.99; C 11.10 12.36 1.95; C 11.81 11.07 2.12; C 11.34 10.24 3.28; O 13.16 11.02 1.99; C 5.48 3.10 3.05; C 6.18 2.27 1.98; O 7.53 2.52 1.98; C 5.81 0.76 2.04; C 6.84 -0.08 2.66; C 6.58 -0.79 3.94; O 7.98 -0.24 2.13; C 8.13 8.49 3.02; C 8.85 7.66 1.97; O 10.21 7.90 1.96; C 8.49 6.15 2.04; C 9.53 5.31 2.64; C 9.25 4.57 3.91; O 10.68 5.16 2.13"}}, {"copies": 5, "per_nm²": 2.7, "each_further_copy_eV": {"rev-vdW-DF2": 4.0, "r²SCAN+rVV10": 4.47, "optB88-vdW": 3.75, "RPBE": 6.72, "range": "2.97 eV, 63% of their mean size (0.72 eV without RPBE)", "signs": "agree"}, "mean_of_all_copies_eV": {"rev-vdW-DF2": 3.72, "r²SCAN+rVV10": 4.09, "optB88-vdW": 3.59, "RPBE": 6.35}, "in_rev-vdW-DF2": {"copies_by_their_bonds": {"C to 1 Ir (×2); O to 1 Ir (×2)": 4, "C to 1 Ir (×2); C to 2 Ir; O to 1 Ir (×2)": 1}, "bonds_to_the_slab_Å": {"C–Ir": "2.13 to 2.33", "O–Ir": "2.00 to 2.12"}, "to_the_nearest_other_copy_Å": "2.92 to 3.22", "mean_bader_charge_e": -0.69, "work_function_eV": 3.9, "largest_move_of_a_slab_atom_Å": 0.13, "structure_Å": "C 0.09 5.88 3.06; C 0.74 5.03 1.97; O 2.11 5.23 1.97; C 0.33 3.52 2.03; C 1.35 2.67 2.66; C 1.10 2.03 3.99; O 2.48 2.46 2.13; C 2.76 11.33 3.03; C 3.44 10.47 1.97; O 4.81 10.68 1.98; C 3.03 8.97 2.05; C 4.02 8.07 2.63; C 3.71 7.29 3.86; O 5.18 7.91 2.13; C 11.11 14.63 3.03; C 11.73 13.66 2.04; O 13.09 13.71 2.01; C 11.07 12.33 1.94; C 11.81 11.05 2.12; C 11.36 10.22 3.30; O 13.15 11.01 1.99; C 5.56 3.17 3.05; C 6.21 2.30 1.98; O 7.58 2.50 1.97; C 5.79 0.81 2.06; C 6.78 -0.11 2.62; C 6.44 -0.93 3.82; O 7.95 -0.24 2.14; C 8.22 8.50 3.05; C 8.89 7.67 1.97; O 10.25 7.87 1.95; C 8.49 6.16 2.04; C 9.50 5.29 2.63; C 9.20 4.54 3.89; O 10.65 5.14 2.13"}}, {"copies": 6, "per_nm²": 3.2, "each_further_copy_eV": {"rev-vdW-DF2": 6.11, "r²SCAN+rVV10": 6.29, "optB88-vdW": 6.01, "RPBE": 9.5, "range": "3.49 eV, 50% of their mean size (0.28 eV without RPBE)", "signs": "agree"}, "mean_of_all_copies_eV": {"rev-vdW-DF2": 4.12, "r²SCAN+rVV10": 4.46, "optB88-vdW": 3.99, "RPBE": 6.87}, "in_rev-vdW-DF2": {"copies_by_their_bonds": {"C to 1 Ir (×2); O to 1 Ir; O to 2 Ir": 4, "C to 1 Ir (×2); C to 2 Ir; O to 1 Ir (×2)": 1, "C to 1 Ir (×2); O to 2 Ir": 1}, "bonds_to_the_slab_Å": {"C–Ir": "2.07 to 2.31", "O–Ir": "2.01 to 2.25"}, "to_the_nearest_other_copy_Å": "2.81 to 3.11", "mean_bader_charge_e": -0.75, "work_function_eV": 3.55, "largest_move_of_a_slab_atom_Å": 0.27, "structure_Å": "C 14.55 11.23 3.16; C 13.67 11.78 2.06; O 13.73 13.13 1.99; C 12.35 11.10 1.90; C 11.06 11.84 2.09; C 10.26 11.34 3.28; O 11.04 13.18 1.99; C 6.66 10.67 4.17; C 6.61 10.55 2.67; O 7.72 10.61 2.09; C 5.30 10.54 1.97; C 4.47 9.25 1.93; C 4.36 8.51 3.25; O 3.12 9.59 1.58; C 4.26 4.84 3.84; C 5.60 4.76 3.15; O 6.43 3.94 3.55; C 5.84 5.81 2.13; C 7.19 6.45 1.98; C 8.09 6.50 3.20; O 6.97 7.83 1.59; C 12.37 7.81 4.22; C 12.41 7.78 2.71; O 11.29 7.84 2.14; C 13.72 7.75 2.00; C 14.41 6.38 1.88; C 14.32 5.48 3.10; O 15.81 6.63 1.64; C 8.45 1.46 4.19; C 8.51 1.46 2.69; O 8.28 0.36 2.12; C 8.65 2.75 1.98; C 10.00 3.46 1.86; C 10.99 3.31 2.99; O 9.75 4.86 1.63; C 1.35 1.95 4.16; C 1.45 2.17 2.67; O 0.35 2.37 2.10; C 2.77 2.23 1.98; C 3.59 0.94 1.86; C 3.64 0.08 3.11; O 4.97 1.29 1.57"}}, {"copies": 7, "per_nm²": 3.8, "each_further_copy_eV": {"rev-vdW-DF2": 7.15, "r²SCAN+rVV10": 7.93, "optB88-vdW": 6.54, "RPBE": 9.38, "range": "2.84 eV, 37% of their mean size (1.39 eV without RPBE)", "signs": "agree"}, "mean_of_all_copies_eV": {"rev-vdW-DF2": 4.55, "r²SCAN+rVV10": 4.95, "optB88-vdW": 4.36, "RPBE": 7.23}, "in_rev-vdW-DF2": {"copies_by_their_bonds": {"C to 1 Ir; O to 1 Ir (×2)": 2, "C to 1 Ir (×2); O to 1 Ir (×2)": 2, "O to 1 Ir": 1, "C to 1 Ir (×2); O to 1 Ir; O to 2 Ir": 1, "C to 1 Ir (×2); O to 2 Ir": 1}, "bonds_to_the_slab_Å": {"C–Ir": "2.08 to 2.21", "O–Ir": "2.02 to 2.17"}, "to_the_nearest_other_copy_Å": "2.35 to 3.05", "mean_bader_charge_e": -0.59, "work_function_eV": 3.28, "largest_move_of_a_slab_atom_Å": 0.29, "structure_Å": "C 8.45 7.92 5.59; C 8.68 8.34 4.15; O 9.83 8.79 3.88; C 7.68 8.24 3.13; C 6.33 7.94 3.21; C 5.63 7.63 4.52; O 5.49 7.97 2.21; C -0.87 1.16 4.09; C -0.28 1.06 2.72; O -0.41 -0.04 2.11; C 0.64 2.10 2.19; C 1.92 1.42 2.66; C 2.35 1.62 4.10; O 2.54 0.49 2.07; C 2.36 9.51 4.19; C 2.34 9.49 2.69; O 2.51 10.59 2.11; C 2.26 8.18 1.98; C 0.91 7.48 1.84; C -0.08 7.59 2.99; O 1.16 6.07 1.61; C 5.34 10.92 3.18; C 6.06 11.54 1.99; O 7.39 11.21 1.98; C 5.73 13.10 1.98; C 6.80 13.81 2.65; C 6.65 14.18 4.09; O 7.92 13.99 2.10; C 11.22 5.80 4.46; C 11.59 5.05 3.19; O 12.62 4.39 3.15; C 10.55 5.09 2.12; C 9.90 3.73 1.88; C 9.90 2.76 3.04; O 8.53 4.00 1.52; C 9.55 12.16 3.93; C 10.38 12.25 2.69; O 10.51 13.37 2.14; C 11.03 11.02 2.15; C 12.39 10.93 2.76; C 12.53 10.92 4.26; O 13.44 10.79 2.11; C 2.83 4.96 3.41; C 3.47 4.56 2.08; O 3.24 3.21 1.90; C 4.97 4.97 2.05; C 5.84 3.94 2.61; C 6.57 4.21 3.90; O 5.94 2.80 2.09"}}, {"copies": 8, "per_nm²": 4.3, "each_further_copy_eV": {"rev-vdW-DF2": 6.16, "r²SCAN+rVV10": 6.59, "optB88-vdW": 5.79, "RPBE": 8.81, "range": "3.02 eV, 44% of their mean size (0.80 eV without RPBE)", "signs": "agree"}, "mean_of_all_copies_eV": {"rev-vdW-DF2": 4.76, "r²SCAN+rVV10": 5.16, "optB88-vdW": 4.54, "RPBE": 7.43}, "in_rev-vdW-DF2": {"copies_by_their_bonds": {"O to 2 Ir": 2, "C to 1 Ir (×2); O to 1 Ir; O to 2 Ir": 2, "C to 1 Ir (×2); O to 1 Ir (×2)": 2, "O to 1 Ir": 1, "C to 1 Ir; O to 1 Ir (×2)": 1}, "bonds_to_the_slab_Å": {"C–Ir": "2.06 to 2.17", "O–Ir": "1.99 to 2.21"}, "to_the_nearest_other_copy_Å": "2.67 to 3.05", "mean_bader_charge_e": -0.58, "work_function_eV": 3.96, "largest_move_of_a_slab_atom_Å": 0.27, "structure_Å": "C 13.71 8.18 3.52; C 12.38 8.56 2.99; O 12.25 8.20 1.71; C 11.37 9.19 3.68; C 11.30 9.53 5.08; C 12.34 9.08 6.11; O 10.35 10.20 5.51; C 10.24 6.42 5.91; C 10.66 6.27 4.46; O 11.77 5.73 4.26; C 9.87 6.72 3.34; C 8.70 7.45 3.32; C 7.93 7.79 4.58; O 8.11 7.93 2.25; C -1.23 12.46 3.97; C -0.45 12.48 2.71; O -0.33 13.57 2.10; C 0.20 11.24 2.19; C 1.57 11.20 2.79; C 1.78 11.47 4.25; O 2.60 10.93 2.12; C 4.96 9.53 4.17; C 5.09 9.46 2.67; O 5.28 10.56 2.10; C 5.06 8.15 1.96; C 3.72 7.43 1.87; C 2.93 7.40 3.16; O 3.95 6.03 1.56; C 5.48 4.88 3.41; C 6.11 4.44 2.09; O 5.81 3.10 1.95; C 7.63 4.82 2.04; C 8.37 3.73 2.68; C 8.71 3.76 4.13; O 8.58 2.65 2.06; C 8.14 10.86 3.13; C 8.83 11.53 1.96; O 10.18 11.26 1.95; C 8.48 13.07 1.96; C 9.55 13.76 2.65; C 9.43 14.02 4.12; O 10.65 13.98 2.09; C 1.48 4.46 4.10; C 1.30 4.19 2.63; O 2.17 3.45 2.10; C 0.05 4.69 1.99; C -0.92 3.52 1.85; C -1.02 2.62 3.05; O -2.26 3.98 1.57; C 3.47 1.81 5.68; C 2.47 1.18 4.73; O 1.28 1.08 5.10; C 2.82 0.74 3.40; C 4.04 0.39 2.87; C 5.37 0.36 3.55; O 4.08 -0.10 1.63"}}, {"copies": 10, "per_nm²": 5.4, "each_further_copy_eV": {"rev-vdW-DF2": 8.58, "r²SCAN+rVV10": 8.92, "optB88-vdW": 8.36, "RPBE": 12.31, "range": "3.95 eV, 41% of their mean size (0.56 eV without RPBE)", "signs": "agree"}, "mean_of_all_copies_eV": {"rev-vdW-DF2": 5.52, "r²SCAN+rVV10": 5.91, "optB88-vdW": 5.3, "RPBE": 8.4}, "in_rev-vdW-DF2": {"copies_by_their_bonds": {"C to 1 Ir (×2); O to 1 Ir; O to 2 Ir": 5, "O to 2 Ir": 5}, "bonds_to_the_slab_Å": {"C–Ir": "2.05 to 2.14", "O–Ir": "2.07 to 2.28"}, "to_the_nearest_other_copy_Å": "2.64 to 2.82", "mean_bader_charge_e": -0.62, "work_function_eV": 4.73, "largest_move_of_a_slab_atom_Å": 0.2, "structure_Å": "C 4.30 10.61 4.20; C 4.28 10.69 2.69; O 3.18 10.84 2.11; C 5.55 10.63 1.94; C 6.22 9.28 1.88; C 6.11 8.49 3.17; O 7.61 9.50 1.57; C 12.49 5.16 4.20; C 12.47 5.25 2.69; O 11.37 5.41 2.11; C 13.74 5.17 1.94; C 14.41 3.81 1.88; C 14.29 3.02 3.17; O 15.79 4.04 1.57; C 6.38 4.34 6.29; C 6.06 5.36 5.22; O 5.77 6.52 5.58; C 6.05 5.08 3.79; C 5.98 3.91 3.10; C 6.18 2.57 3.69; O 5.66 3.93 1.79; C 11.81 9.82 6.29; C 11.49 10.85 5.22; O 11.19 12.00 5.58; C 11.50 10.57 3.79; C 11.45 9.39 3.10; C 11.66 8.06 3.71; O 11.13 9.40 1.80; C 0.93 12.34 6.22; C 0.63 13.44 5.22; O 0.41 14.59 5.66; C 0.57 13.23 3.79; C 0.55 12.09 3.06; C 0.88 10.74 3.57; O 0.13 12.13 1.78; C 3.65 1.56 6.28; C 3.34 2.61 5.23; O 3.09 3.77 5.61; C 3.30 2.34 3.80; C 3.25 1.18 3.10; C 3.46 -0.16 3.68; O 2.92 1.20 1.79; C 9.13 6.87 6.22; C 8.83 7.97 5.22; O 8.61 9.12 5.65; C 8.78 7.76 3.78; C 8.75 6.62 3.05; C 9.07 5.27 3.56; O 8.32 6.66 1.78; C 9.70 2.41 4.20; C 9.69 2.48 2.69; O 8.58 2.58 2.10; C 10.97 2.46 1.95; C 11.66 1.10 1.89; C 11.55 0.32 3.17; O 13.04 1.33 1.57; C 6.99 13.33 4.20; C 6.98 13.41 2.69; O 5.88 13.55 2.10; C 8.26 13.35 1.95; C 8.94 12.00 1.88; C 8.83 11.21 3.17; O 10.32 12.23 1.57; C 1.53 7.86 4.20; C 1.52 7.93 2.69; O 0.41 8.04 2.11; C 2.79 7.90 1.95; C 3.48 6.55 1.88; C 3.38 5.76 3.16; O 4.86 6.79 1.57"}}], "denser_layers": "The search stopped once further copies bound over 3.5 eV more weakly than a lone one on PET-MAD. Beyond 8 in the cell further copies bind over 3.5 eV more weakly than a lone one in rev-vdW-DF2, so those rows are forced packings. A real layer may saturate well before that.", "unevenness": "In rev-vdW-DF2 these counts lie above patches of a thinner and a denser layer: 7 (0.50 eV a cell). Either the copies gather into islands, or the cell or the search missed a lower arrangement.", "lower_structures": ["In rev-vdW-DF2, with 7 in the cell, a start in which a copy broke up ended 1.30 eV a cell lower, so that layer is at best metastable."], "whether_the_methods_agree_on_further_copies": {"margin_eV": 0.05, "on_each_member's_sign": {"agree": 9, "disagree": 0}, "on_each_pair's_order": {"agree": 32, "disagree": 3, "too_close_to_tell": 1}}, "run_times": ["a search for a fragment's layers with the learned potential PET-MAD (265 atoms): 13,097 s on 16 vCPUs (AMD EPYC).", "anneals by molecular dynamics, and relaxations with a learned potential, and not DFT, 9 runs (139 to 265 atoms): 92 to 182 s each on one shared H100.", "relaxations with a learned potential, and not DFT, 9 runs (139 to 265 atoms): 2 to 10 s each on one shared H100.", "rev-vdW-DF2 relaxation of a slab in our DFT code, 36 runs (125 to 265 atoms): 149 to 1,935 s each on 16 vCPUs (AMD EPYC, Intel Xeon).", "a run of our DFT code that needed more memory, 6 runs (125 to 195 atoms): 266 to 411 s each on 16 vCPUs (AMD EPYC, Intel Xeon).", "rev-vdW-DF2 single point on a slab in our DFT code, with a search for lower electronic states, 10 runs (125 to 265 atoms): 455 to 1,422 s each on 32 vCPUs (AMD EPYC, Intel Xeon).", "r²SCAN+rVV10 single point on a slab in our DFT code, with a search for lower electronic states, 6 runs (125 to 195 atoms): 524 to 1,477 s each on 16 vCPUs (AMD EPYC, Intel Xeon).", "optB88-vdW single point on a slab in our DFT code, with a search for lower electronic states, 6 runs (125 to 195 atoms): 178 to 460 s each on 16 vCPUs (AMD EPYC, Intel Xeon).", "RPBE single point on a slab in our DFT code, with a search for lower electronic states, 6 runs (125 to 195 atoms): 165 to 371 s each on 16 vCPUs (AMD EPYC, Intel Xeon).", "rev-vdW-DF2 single point on a slab in our DFT code, with a search for lower electronic states (125 atoms): 92 s on 16 vCPUs (AMD EPYC).", "r²SCAN+rVV10 single point on a slab in our DFT code, with a search for lower electronic states, 4 runs (209 to 265 atoms): 329 to 373 s each on 32 vCPUs (AMD EPYC).", "optB88-vdW single point on a slab in our DFT code, with a search for lower electronic states, 4 runs (209 to 265 atoms): 113 to 874 s each on 32 vCPUs (AMD EPYC, Intel Xeon).", "RPBE single point on a slab in our DFT code, with a search for lower electronic states, 4 runs (209 to 265 atoms): 115 to 144 s each on 32 vCPUs (AMD EPYC)."]}